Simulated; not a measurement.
{"formula": "Pt2Cu3", "space_group": "R-3m", "property": "Bader charges", "method": {"name": "r²SCAN, with Bader's analysis of the density", "program": "our DFT code", "known_error": "In our tests on over 100 crystals, our DFT code's and VASP's mean charges of an element differed by 0.01 e in the median, and by about 0.3 e at most, in perchlorates, where our DFT code's match a calculation with all the electrons."}, "notes": ["Sites are numbered by element in the order of the structure's list, and are given only where an element's atoms differ by 0.05 e or more.", "A Bader charge is not an oxidation state: in a salt it's usually smaller, and in an alloy it also counts how the atoms share the space.", "Our own script averages the atoms' charges, and gives any maximum of the density on a bond between two like atoms of a non-metal or metalloid to those atoms.", "Electrons between the atoms, as in an electride, count as an atom's unless the density has a maximum there.", "The values leave out spin–orbit coupling."], "caution": "The crystal's structure or ground state is in some doubt; see the notes after the results.", "values": {"mean_charges_e": {"Pt": -0.33, "Cu": 0.22}, "charges_of_unlike_sites_e": {"Cu1": 0.33, "Cu2": 0.17}, "mean_basin_volumes_Å3": {"Pt": 16.2, "Cu": 11.3}}, "structure": {"cell": {"a": 2.694, "c": 31.649}, "sites": [["Pt", "6c", 0, 0, 0.4011], ["Cu", "3a", 0, 0, 0], ["Cu", "6c", 0, 0, 0.1973]], "relaxed_in": "r²SCAN", "starting_structure": "a calculated one from the Alexandria database"}, "ground_state": {"method": "r²SCAN", "program": "our DFT code", "energy_above_hull_meV_per_atom": 33, "magnetic_order": "none"}, "notes_on_the_results": {"notes": ["The remaining notes are on the crystal's structure and ground state.", "Learned potentials relaxed some other structures of this formula and put them higher, and DFT didn't calculate them, so one may still be lower."]}, "run_times": {"this_property": ["Our DFT code, r²SCAN single point with Bader charges (5 atoms, 1,568 k-points): 14 s on 4 vCPUs (AMD EPYC)."]}}